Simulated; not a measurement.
{"formula": "CaMgCu10", "space_group": "Pmmm", "property": "relaxed structure and formation energy", "method": {"name": "r²SCAN", "program": "dft", "known_error": "On alloys and other crystals with few anions or none in our tests, it missed measured formation enthalpies by 0.05 eV per atom and volumes by 1.5% on average. Its competing phases and elements may have used any of our builds. Put on one zero, their energies agreed within 0.13 meV per atom in nine of ten, but about one magnetic run in fifty ended in another state."}, "notes": ["A learned potential took the relaxation's first steps, and DFT finished it. No distortion of lower symmetry was looked for, except any that an order of spins or orbitals brings, so the crystal may be unstable against one.", "The hull is built from a list of measured and predicted phases of these elements, in the same method. Most of those were relaxed by a learned potential and then loosely by DFT, which in a few left the potential's cell as it was.", "In our tests the cohesive energies of 22 transition metals missed by 0.4 eV per atom on average, and a compound carries its elements' errors in proportion.", "The states at the Fermi level are averaged over about 0.1 eV.", "A label such as Cu1 counts that element's sites, in the structure's order.", "The formation energy is relative to fcc Ca, hcp Mg and fcc Cu.", "Our list of phases has no other structure of this formula, so none was compared."], "structure": {"cell": {"a": 4.031, "b": 4.93, "c": 8.539}, "sites": [["Ca", "1a", 0, 0, 0], ["Mg", "1g", 0, 0.5, 0.5], ["Cu", "1d", 0.5, 0, 0.5], ["Cu", "1f", 0.5, 0.5, 0], ["Cu", "2q", 0, 0, 0.3429], ["Cu", "2r", 0, 0.5, 0.1796], ["Cu", "4v", 0.5, 0.2519, 0.2552]], "relaxed_in": "r²SCAN", "before_relaxation": {"source": "a calculated one from the Alexandria database", "space_group": "Pmmm", "cell": {"a": 4.083, "b": 4.993, "c": 8.644}, "sites": [["Ca", "1a", 0, 0, 0], ["Mg", "1g", 0, 0.5, 0.5], ["Cu", "1d", 0.5, 0, 0.5], ["Cu", "1f", 0.5, 0.5, 0], ["Cu", "2q", 0, 0, 0.3434], ["Cu", "2r", 0, 0.5, 0.1803], ["Cu", "4v", 0.5, 0.2517, 0.2546]]}}, "values": {"formation_energy_eV_per_atom": -0.062, "energy_above_hull_meV_per_atom": 28, "cohesive_energy_eV_per_atom": 3.62, "band_gap_eV": 0.0, "states_at_fermi_level_per_eV_per_atom": 0.31, "unenhanced_sommerfeld_coefficient_mJ_per_K2_per_mol_of_atoms": 0.73, "density_g_per_cm3": 6.85, "volume_Å3_per_atom": 14.14, "magnetic_order": "none", "dimensions_of_bonding": 3, "is_polar": false, "nearest_neighbours_Å": {"Cu–Cu": 2.42, "Mg–Cu": 2.74, "Ca–Cu": 2.9}, "neighbours": {"Ca": "18 Cu at 2.90 to 3.22 Å", "Mg": "18 Cu (6 at 2.74 to 2.81 and 12 at 3.15 to 3.18 Å)", "Cu1": "8 Cu (4 at 2.42 and 4 at 2.43 Å) and 4 Mg at 3.18 Å [distorted icosahedron]", "Cu2": "8 Cu (4 at 2.50 and 4 at 2.53 Å) and 4 Ca at 3.18 Å [distorted icosahedron]", "Cu3": "9 Cu at 2.42 to 2.83 Å, 2 Mg at 2.81 Å and 1 Ca at 2.93 Å", "Cu4": "9 Cu at 2.44 to 3.07 Å, 1 Mg at 2.74 Å and 2 Ca at 2.90 Å", "Cu5": "8 Cu at 2.43 to 2.50 Å, 2 Mg at 3.15 Å and 2 Ca at 3.22 Å [distorted icosahedron]"}, "lowest_mixture_of_other_formulas": [{"formula": "CaMg2Cu9", "space_group": "P6_3/mmc", "share_of_atoms": 0.5, "formation_energy_eV_per_atom": -0.123, "structure_is_from": "OQMD"}, {"formula": "CaCu5", "space_group": "P6/mmm", "share_of_atoms": 0.25, "formation_energy_eV_per_atom": -0.115, "structure_is_from": "the Materials Project"}, {"formula": "Cu", "share_of_atoms": 0.25}], "energy_above_that_mixture_meV_per_atom": 28}, "notes_on_the_results": {"notes": ["The relaxed crystal is itself among the listed phases, one from Alexandria.", "No lower state came from starting with parallel spins."]}, "run_times": {"relaxation_and_ground_state": ["The learned potential PET-MAD, first guess at the structure, which DFT may not use (12 atoms): 16 s on 4 vCPUs (AMD EPYC).", "r²SCAN single point, 5 runs (12 atoms): from 17 s (180 k-points, spin-polarised, light settings) to 41 s (504 k-points) on 4 vCPUs (Intel Xeon), summing to 2.3 min.", "r²SCAN relaxation (12 atoms, 252 k-points, 4 steps): 7 s on 16 vCPUs (AMD EPYC).", "r²SCAN single point with band energies (12 atoms, 252 k-points, bands at 236 k-points): 32 s on 4 vCPUs (AMD EPYC).", "Together these used 14 vCPU-minutes."]}}